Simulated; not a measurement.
{"property": "adsorption energy", "adsorbate": "C4F6", "adsorbate_name": "hexafluorobutadiene", "adsorbate_formula": "C4F6", "surface": "TiN(111), with a full layer of O in the places of the next N, and H on one O in three", "series": ["Adsorption of the fluorocarbons on TiN(111), with a full layer of O in the places of the next N, and H on one O in three, changing the carbon frame", "Adsorption of C4F6 on the metals, nitrides and oxides that meet in selective deposition, changing the surface", "Adsorption of C4F6 on TiN(111), changing how the surface is ended"], "definition": "The energy of the slab with one adsorbate, less those of the relaxed clean slab and the free adsorbate, so that a negative one means binding. It has no zero-point, thermal or spin–orbit term.", "method": "Plane-wave PAW DFT, with a dipole correction and Gaussian smearing of 0.2 eV, extrapolated to none. r²SCAN+rVV10 relaxed the slabs at a cutoff of 570 eV with a shifted 2×2 mesh, and their energies are single points with a shifted 3×3 mesh. rev-vdW-DF2 and vdW-DF2 each relaxed the lowest structure and its references again, with no search of its own (so a looser form may be lower in it) and with the slab scaled to its own lattice, at 510 eV (570 for vdW-DF2). The free adsorbate is in a box, at Γ with 0.01 eV of smearing, relaxed from a conformer that the learned potential OrbMol chose. The DFT code's cutoffs are the middle of a smooth edge, and its single points have its search for lower electronic states. The slab's runs have no spin.", "slab": "The slab was cut from the bulk crystal, with 7 atomic layers, of which 4 are Ti. The lowest 3 are held at the bulk's places. A held layer of O covers its back. Its cell has 48 Ti, 36 N, 24 O and 4 H, and one adsorbate on one side, which is 1.08 per nm².", "search": "The learned potential PET-MAD with D3 and another learned potential proposed poses from 240 starts and 64 further moves. DFT took a few steps in 13 trials, and went on to relax 6. The search was for the whole molecule, and didn't look for its reactions, whose products may lie much lower. Starts were put in contact, so a barrier may lie between the gas and a structure here.", "known_errors": "This sort of face wasn't checked against measurements. On others r²SCAN+rVV10 mostly bound small adsorbates too strongly, with mean errors of 23% for atoms, radicals and CO on bare metals, 31% for other molecules there and 41% on bare conducting compounds. Against the RPA on its own structures, on Cu, Ru, Mo and TiN, r²SCAN+rVV10 bound molecules more strongly by 0.42 eV on average (44%, in 38 cases), and atoms and radicals by 0.45 eV (12%, in 17). rev-vdW-DF2 did so by 21% and 13%. In 70 random cases, two searches that were at least as thorough as this one differed by over 0.05 eV in five (by up to 1.2 eV, or about 50%), and in a sixth only one of them found a minimum with the molecule whole. So a lower structure is missed in a few per cent or more. In 25 cases, 1.3 to 2 times the area moved the energy by 0.02 eV on average (1%), and 0.19 at most. On ten metallic faces two more held layers moved CO's and O's energies by 0.06 eV on average (2%), and by 0.13 at most.", "notes": ["The full, ordered layer is an idealised ending."], "adsorption_energy_eV": {"r²SCAN+rVV10": -0.71, "rev-vdW-DF2": -0.54, "vdW-DF2": -0.62}, "agreement": "The 3 functionals agree on the sign. They span 0.17 eV, or 24% of r²SCAN+rVV10's value.", "lower_product_from_another_start": {"about": "So in r²SCAN+rVV10 the whole adsorbate is at best metastable. The barrier to this wasn't calculated and may be high, and other products may lie lower.", "binding": "It is split into C4HF5 (with H from the slab, with no bond to the surface) and HF (with H from the slab, with no bond to the surface). Within the adsorbate 1 C–F bond opened. Within the slab 2 O–H bonds opened.", "energy_from_the_same_zero_eV": {"r²SCAN+rVV10": -2.59, "rev-vdW-DF2": -2.27, "vdW-DF2": -2.76}}, "log10_of_the_desorption_rate_per_s": {"about": "Only an estimate, which takes the binding energy for the barrier. Its prefactor of 1e16 per second is assumed, and could be off by two or three powers of ten. Each 0.1 eV of error in the energy is about another, and r²SCAN+rVV10 mostly binds too strongly, so the true rate is probably higher, and may lie outside the range. A reaction may come first.", "150 °C": {"r²SCAN+rVV10": 8, "range_over_the_functionals": [8, 10]}, "300 °C": {"r²SCAN+rVV10": 10, "range_over_the_functionals": [10, 11]}}, "in_r²SCAN+rVV10": {"geometry": {"about": "A bond here is a distance within 0.4 Å of the sum of two covalent radii, or 0.3 Å with H.", "binding": "No atom of it is within bonding distance of the surface. It accepts 2 hydrogen bonds.", "hydrogen_bonds_ang": [{"surface O–H···F": 1.96}, {"surface O–H···F": 2.12}], "height_of_its_lowest_F_over_the_outermost_O_ang": 2.57, "largest_move_in_the_slab_but_for_H_ang": {"O": 0.01}, "shortest_distance_to_its_periodic_images_ang": 4.69}, "parts_of_the_energy_eV": {"straining_the_slab": 0.01, "straining_the_adsorbate": 0.07, "between_its_periodic_images_without_the_slab": 0.0, "joining_the_two_in_those_shapes": -0.79}, "rVV10's_term_within_the_whole_eV": -0.44, "bader_charges_e": {"net_on_the_adsorbate's_atoms": -0.02, "at_its_closest_bonds_before_and_after": {"surface H (which had bonds to 1 O)": [0.61, 0.63], "adsorbate F (which had bonds to 1 C)": [-0.65, -0.66]}}, "dipole_of_the_free_adsorbate_debye": 1.0, "work_function_clean_and_covered_eV": [3.53, 3.58], "structure": {"about": "In Å, from the slab's nearest atom, with z along the outward normal.", "cell_ang": [[10.347, 0.0, 0.0], [-5.174, 8.961, 0.0], [0.0, 0.0, 31.0]], "adsorbate": ["F 2.63 1.53 1.92", "C 2.75 0.23 1.81", "F 4.01 -0.14 1.72", "C 1.71 -0.61 1.82", "F 0.48 -0.04 1.90", "C 1.72 -2.04 1.71", "F 2.93 -2.62 1.66", "C 0.65 -2.84 1.64", "F 0.78 -4.15 1.54", "F -0.60 -2.46 1.68"], "nearest_atoms_of_the_slab": ["H 0.00 0.00 0.00", "H 5.25 -0.07 0.00", "H 2.69 -4.53 0.01", "O 0.09 -3.04 -1.07", "O 0.08 -0.05 -0.96", "O 2.68 -1.54 -1.07", "O 5.26 -0.05 -0.96", "O 2.68 1.44 -1.06", "O 2.68 -4.53 -0.95", "H -2.50 -4.54 0.01", "O 0.09 -6.03 -1.07", "O -2.50 -1.54 -1.07", "O 5.26 -3.04 -1.07", "Ti 0.87 -4.53 -2.09", "Ti 3.58 -2.96 -2.08", "O -2.50 -4.53 -0.95", "Ti 3.46 -0.05 -2.10", "Ti 0.99 -1.61 -2.09"]}}, "as_the_other_functionals_relaxed_it": {"rev-vdW-DF2": {"lattice_longer_by_percent": 0.1, "distance_from_its_C_to_O_ang": 2.95}, "vdW-DF2": {"lattice_longer_by_percent": 2.5, "binding": "No atom of it is within bonding distance of the surface. It accepts 1 hydrogen bond.", "distance_from_its_F_to_H_ang": 2.25}}, "orbital_levels_from_the_vacuum_eV": {"about": "An empty level within 1.2 eV of the vacuum is left out.", "r²SCAN+rVV10": {"free_adsorbate": {"highest_filled": -6.39, "lowest_empty": -1.8}}}, "runs_below": "They are those on the slab with its adsorbate, and any that ran out of memory. The references' had like inputs, and are left out with their warnings. The first steps were stopped after six on purpose, which the DFT code can call a failure.", "run_times": ["relaxations with a learned potential, and not DFT (122 atoms): 45 s on one shared H100.", "search for poses with the learned potential PET-MAD-S 1.6.0 and D3 (122 atoms): 1,258 s on 16 vCPUs (AMD EPYC).", "r²SCAN+rVV10 first steps from several poses in the DFT code, 4 runs (122 atoms): 455 to 1,393 s each on 8 vCPUs (AMD EPYC, Intel Xeon).", "r²SCAN+rVV10 relaxation, 6 runs (122 atoms): 74 to 898 s each on 8 vCPUs (AMD EPYC, Intel Xeon).", "run in the DFT code that needed more memory, 2 runs: 444 to 554 s each on 8 vCPUs (AMD EPYC).", "r²SCAN+rVV10 single point (122 atoms): 317 s on 16 vCPUs (AMD EPYC).", "r²SCAN+rVV10 single point, 3 runs (122 atoms): 463 to 1,701 s each on 8 vCPUs (AMD EPYC, Intel Xeon).", "rev-vdW-DF2 relaxation, 2 runs (122 atoms): 504 to 536 s each on 8 vCPUs (AMD EPYC).", "rev-vdW-DF2 single point, 2 runs (122 atoms): 107 to 280 s each on 8 vCPUs (AMD EPYC, Intel Xeon).", "vdW-DF2 relaxation, 2 runs (122 atoms): 631 to 685 s each on 8 vCPUs (AMD EPYC).", "vdW-DF2 single point, 2 runs (122 atoms): 88 to 184 s each on 16 vCPUs (Intel Xeon)."]}